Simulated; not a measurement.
{"formula": "CeN", "space_group": "Fm-3m", "property": "relaxed structure and ground state", "method": {"name": "AM05", "program": "VASP 6.6.1", "in_general": "The crystal is relaxed with density functional theory in VASP, a plane-wave PAW code, using AM05, a GGA functional, with spin. DFT starts from a learned potential's guess (PET-MAD or PET-OMat) where that lies near the starting structure, and from the starting structure too where the guess goes far. A few collinear magnetic orders are tried wherever a moment survives, and the relaxation keeps the starting symmetry unless such an order lowers it. All this is at 0 K, for perfectly ordered crystals, without zero-point energy, spin–orbit coupling, a Hubbard U or long-range dispersion forces. VASP gives the energies, forces and stresses, and our own optimiser moves the atoms and the cell, with the stress corrected for the finite cutoff.", "caveats": ["H₂ and N₂ may have been run in smaller boxes in this functional, which moves their energies by about 4 and 3 meV per atom."]}, "notes": ["Ce's 4f electrons are in the valence. Functionals often place such levels poorly, and we haven't tested AM05 on them."], "structure": {"cell": {"a": 4.99}, "sites": [["Ce", "4a", 0, 0, 0], ["N", "4b", 0.5, 0.5, 0.5]], "relaxed_in": "AM05", "starting_structure": "a measured one from the Crystallography Open Database", "before_relaxation": {"space_group": "Fm-3m", "cell": {"a": 5.011}, "sites": [["Ce", "4a", 0, 0, 0], ["N", "4b", 0.5, 0.5, 0.5]]}}, "values": {"volume_Å3_per_atom": 15.53, "density_g_per_cm3": 8.24, "formation_energy_eV_per_atom": -1.46, "band_gap_eV": 0.0, "magnetic_order": "none"}, "measured": ["Measured at an unlisted temperature: a = 5.011 Å (Wyckoff, Crystal Structures, volume 1, 1963; COD 9008612). The relaxed volume is 1.2% smaller."], "notes_on_the_results": {"notes": ["Relaxed CeN: space group Fm-3m, 2 atoms in the primitive cell, 15.53 Å³ per atom, 8.24 g/cm³", "Neighbours: Ce has 6 N at 2.49 Å and 12 Ce at 3.53 Å [CeN₆ octahedron]. N has 6 Ce at 2.49 Å.", "Formation energy: −1.460 eV per atom, from fcc Ce (space group Fm-3m) and N₂ molecules.", "Magnetism: no moments. No lower state came from starting with parallel spins. The first, coarse run had moments, which died in the relaxation.", "Band gap (AM05): none, so it is a metal. The density of states at the Fermi level, averaged over about 0.1 eV, is 1.32 per eV per atom."]}, "run_times": {"this_calculation": ["VASP, AM05 single point, 3 runs (2 atoms, light settings): from 12 s (11×11×11 k-mesh) to 18 s (11×11×11 k-mesh, spin-polarised) on 16 vCPUs (AMD EPYC), summing to 48 s.", "The learned potential PET-OMat, finite-difference Hessian to precondition DFT's relaxation, 3 runs (2 atoms): 7 to 8 s each on 4 vCPUs (Intel Xeon), summing to 22 s.", "VASP, AM05 relaxation, 3 runs (2 atoms, 3 steps): from 29 s (15×15×15 k-mesh) to 50 s (12×12×12 k-mesh, spin-polarised) on 16 vCPUs, summing to 1.9 min.", "VASP, AM05 single point with band energies (2 atoms, 11×11×11 k-mesh, bands at 132 k-points): 19 s on 16 vCPUs (AMD EPYC).", "Together these used 50 vCPU-minutes."]}}